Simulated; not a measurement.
{"material": "A free film of α (corundum, R-3c) Al2O3 with (0001) faces, 7 layers of cations thick, in a 2×2 cell, at its crystal's own lattice, bare, doped with 1 × (1 Ga for Al) in the cell", "series": ["A free film of α (corundum, R-3c) Al2O3 with (0001) faces, 7 layers of cations thick, in a 2×2 cell, at its crystal's own lattice, bare, doped with 1 × (a dopant's neutral group) in the cell. What changes is the dopant."], "method": "Plane-wave PAW DFT in VASP 6.6.1, with static nuclei and a 600 eV cutoff, on a neutral periodic film of Al55GaO84 with 14 Å of vacuum and a dipole correction. It was cut from the crystal's r²SCAN+rVV10 structure (indexed on a cell of 4.750, 4.750 and 12.963 Å at 90.0°, 90.0° and 120.0°), with a face of 9.499 × 9.499 Å at 60.0°. Energies are on a 1×2 k-mesh that is shifted off Γ. Levels are on a 2×2 one with Γ, which can miss a band's edge, and so are HSE06's energies, as differences from r²SCAN+rVV10's. One-shot HSE06 is HSE06's energy and levels on r²SCAN+rVV10's orbitals, without self-consistency. There is no vibrational energy, substrate or electrode. The cell has 56 cation sites, 8 in each layer, so the dopants aren't dilute. At each depth the learned potential PET-MAD, with an electrostatic term of ours, searched their sites and surroundings, from the undoped film's r²SCAN+rVV10 structure. The dopants stay in the named layers of cations, or for an anion beside them, and anything that only balances their charge may lie about a layer further. The middle is only 3 layers under a face's, so it isn't the bulk. r²SCAN+rVV10 relaxed the lowest few, with every atom free and steps from PET-MAD, and the other functionals' values are single points on the lowest that keeps the phase, or failing that the lowest. For the solution energy the undoped film takes up 1 cation of β-Ga2O3 and gives off 1 cation of corundum. By our own mark, a doped film keeps its phase if the bonds of the half of its cations that lie furthest from the dopants are, as vectors, within 0.16 Å of the undoped film's on average.", "known_errors": ["r²SCAN+rVV10's segregation energies, against 4 estimated from annealed surfaces (Y in ZrO2 and Al2O3, Ca in MgO and Mg in Al2O3): 143% off on average (our mark is 50%), and 3 are too large in size; 4 of 4 have the right sign. This missed our marks. Their trends across dopants, and the solution energies, are unchecked.", "The crystals' ionisation energies in HSE06, one-shot or self-consistent, against 9 from photoemission on oxides and GaN: 7% off on average (our mark is 10%), and 3 are too large in size; the changes between them are 71% off (mark 50%), and 24 of 27 go the right way. This missed our marks.", "A search with twice the effort, from another seed, found a lower form, by over 0.05 eV a cell, in 3 of 35 of the dopants' depths that keep their phase. The largest gain was 1.05 eV a cell, or 70% of their mean solution energy.", "In PBEsol, Quantum ESPRESSO's energies for each area differ from VASP's by 1.1% on average, in 82 of our bare films.", "On average over the 27 of our bare Al2O3 films that had both, one-shot HSE06 differs from self-consistent HSE06 by 0.2% in the energy for each area, +0.06 eV (+0.8%) in the ionisation energy and -0.01 eV (-0.2%) in the gap.", "A dopant's own empty level may be further off. One-shot gaps are wider than self-consistent ones by 10% in TiO2, 32% in CeO2, and within 5% of them in our other compounds that had both.", "A doped film often has several nearly tied forms, and which is lowest can change the vacuum's step by 1 eV, or as much as its whole size."], "thickness_at_the_crystal's_density_nm": 1.51, "segregation_energy_eV_per_Ga": {"about": "The film's energy with the dopants there, over that with them in its middle.", "in the top layer": {"r²SCAN+rVV10": -0.525, "r²SCAN": -0.549, "PBEsol": -0.648, "LDA": -0.614, "one-shot HSE06": -0.591, "methods_agree_on_the_sign": "yes"}, "in the second layer": {"r²SCAN+rVV10": 0.027, "r²SCAN": 0.019, "PBEsol": 0.052, "LDA": 0.048, "one-shot HSE06": 0.025, "methods_agree_on_the_sign": "too close to tell"}}, "about_the_edges": "Against the vacuum beside each face. The film's own edges are its last filled and first empty levels, wherever in the film they lie.", "the_undoped_film's_own_edges_eV": {"r²SCAN+rVV10": {"top": {"ionisation_energy": 6.64, "electron_affinity": 1.24}, "bottom": {"ionisation_energy": 6.65, "electron_affinity": 1.25}, "gap": 5.4}, "one-shot HSE06": {"top": {"ionisation_energy": 7.47, "electron_affinity": 1.19}, "bottom": {"ionisation_energy": 7.48, "electron_affinity": 1.2}, "gap": 6.28}}, "about_the_sites": "Coordinations are Hoppe's effective ones, with their weighted bond lengths, and charges are Bader's.", "with_the_dopants": {"in the top layer": {"search": "PET-MAD relaxed 176 starts, of which 0 left the phase, and r²SCAN+rVV10 relaxed 1. Of PET-MAD's starts, 2 came from the forms that like dopants or hosts take.", "r²SCAN+rVV10_change_in_the_bonds_far_from_them_A": 0.0, "that_change_in_each_layer_from_the_top_A": [0.02, 0.01, 0.0, 0.0, 0.0, 0.0, 0.0], "solution_energy_eV_per_Ga": {"r²SCAN+rVV10": -0.383, "r²SCAN": -0.364, "PBEsol": -0.47, "LDA": -0.533, "one-shot HSE06": -0.382, "methods_agree_on_the_sign": "yes"}, "change_from_the_undoped_film_in_the_top's_vacuum_over_the_bottom's_eV": {"r²SCAN+rVV10": -0.02, "r²SCAN": -0.02, "PBEsol": -0.02, "LDA": -0.01}, "the_film's_own_edges_eV": {"r²SCAN+rVV10": {"top": {"ionisation_energy": 6.6, "electron_affinity": 1.57}, "bottom": {"ionisation_energy": 6.64, "electron_affinity": 1.6}, "gap": 5.04}, "one-shot HSE06": {"top": {"ionisation_energy": 7.44, "electron_affinity": 1.34}, "bottom": {"ionisation_energy": 7.47, "electron_affinity": 1.37}, "gap": 6.1}}, "r²SCAN+rVV10_sites": [{"what": "Ga", "depth_under_the_top_layer_A": -0.57, "coordination": 3.0, "bond_A": 1.76, "bader_charge_e": 1.86}]}, "in the second layer": {"search": "PET-MAD relaxed 176 starts, of which 0 left the phase, and r²SCAN+rVV10 relaxed 2. Of PET-MAD's starts, 2 came from the forms that like dopants or hosts take. The others ended +0.01 eV from this one.", "r²SCAN+rVV10_change_in_the_bonds_far_from_them_A": 0.0, "that_change_in_each_layer_from_the_top_A": [0.03, 0.02, 0.01, 0.0, 0.0, 0.0, 0.0], "solution_energy_eV_per_Ga": {"r²SCAN+rVV10": 0.169, "r²SCAN": 0.204, "PBEsol": 0.23, "LDA": 0.129, "one-shot HSE06": 0.234, "methods_agree_on_the_sign": "yes"}, "change_from_the_undoped_film_in_the_top's_vacuum_over_the_bottom's_eV": {"r²SCAN+rVV10": -0.01, "r²SCAN": -0.01, "PBEsol": -0.01, "LDA": -0.01}, "the_film's_own_edges_eV": {"r²SCAN+rVV10": {"top": {"ionisation_energy": 6.63, "electron_affinity": 1.3}, "bottom": {"ionisation_energy": 6.65, "electron_affinity": 1.32}, "gap": 5.33}, "one-shot HSE06": {"top": {"ionisation_energy": 7.46, "electron_affinity": 1.23}, "bottom": {"ionisation_energy": 7.48, "electron_affinity": 1.25}, "gap": 6.22}}, "r²SCAN+rVV10_sites": [{"what": "Ga", "depth_under_the_top_layer_A": 0.79, "coordination": 6.0, "bond_A": 1.966, "bader_charge_e": 2.0}]}, "in the middle": {"search": "PET-MAD relaxed 176 starts, of which 0 left the phase, and r²SCAN+rVV10 relaxed 1. Of PET-MAD's starts, 2 came from the forms that like dopants or hosts take.", "r²SCAN+rVV10_change_in_the_bonds_far_from_them_A": 0.0, "that_change_in_each_layer_from_the_top_A": [0.0, 0.01, 0.02, 0.02, 0.01, 0.0, 0.0], "solution_energy_eV_per_Ga": {"r²SCAN+rVV10": 0.142, "r²SCAN": 0.184, "PBEsol": 0.178, "LDA": 0.081, "one-shot HSE06": 0.209, "methods_agree_on_the_sign": "yes"}, "change_from_the_undoped_film_in_the_top's_vacuum_over_the_bottom's_eV": {"r²SCAN+rVV10": 0.09, "r²SCAN": 0.09, "PBEsol": 0.08, "LDA": 0.08}, "the_film's_own_edges_eV": {"r²SCAN+rVV10": {"top": {"ionisation_energy": 6.67, "electron_affinity": 1.31}, "bottom": {"ionisation_energy": 6.59, "electron_affinity": 1.23}, "gap": 5.36}, "one-shot HSE06": {"top": {"ionisation_energy": 7.5, "electron_affinity": 1.26}, "bottom": {"ionisation_energy": 7.42, "electron_affinity": 1.18}, "gap": 6.24}}, "r²SCAN+rVV10_sites": [{"what": "Ga", "depth_under_the_top_layer_A": 5.35, "coordination": 5.7, "bond_A": 1.953, "bader_charge_e": 1.98}]}}, "r²SCAN+rVV10_structure_with_the_dopants_in_the_top_layer": {"cell_A": [[9.499, 0.0, 0.0], [4.75, 8.227, 0.0], [0.0, 0.0, 27.3]], "fractional_positions": {"Ga": "0.3344 0.8333 0.7440", "Al": "0.8344 0.3334 0.7415; 0.8344 0.8332 0.7415; 0.3343 0.3333 0.7415; 0.5013 0.0008 0.7039; 0.0000 0.0002 0.7039; 0.5019 0.4989 0.7039; 0.0011 0.5000 0.7037; 0.6685 0.6662 0.6942; 0.1674 0.1674 0.6942; 0.1673 0.6664 0.6942; 0.6677 0.1667 0.6941; 0.3345 0.8333 0.6257; 0.8345 0.3333 0.6251; 0.3345 0.3333 0.6251; 0.8345 0.8333 0.6251; 0.5013 0.9998 0.6089; 0.0011 0.0001 0.6089; 0.5010 0.5000 0.6089; 0.0012 0.5000 0.6087; 0.1678 0.1665 0.5472; 0.1679 0.6667 0.5472; 0.6677 0.6667 0.5472; 0.6678 0.1666 0.5471; 0.3344 0.8333 0.5293; 0.3344 0.3333 0.5290; 0.8344 0.3333 0.5290; 0.8344 0.8333 0.5290; 0.0010 0.9999 0.4682; 0.5009 0.5000 0.4682; 0.5008 0.9999 0.4682; 0.0009 0.4999 0.4682; 0.1675 0.1666 0.4501; 0.1676 0.6666 0.4501; 0.6675 0.6667 0.4501; 0.6675 0.1666 0.4500; 0.3342 0.8333 0.3883; 0.8342 0.3333 0.3883; 0.8342 0.8333 0.3883; 0.3342 0.3332 0.3883; 0.0009 0.9999 0.3721; 0.5008 0.4999 0.3721; 0.5009 0.9999 0.3721; 0.0009 0.4999 0.3721; 0.6676 0.1666 0.3030; 0.1676 0.6666 0.3030; 0.6676 0.6665 0.3030; 0.1676 0.1665 0.3030; 0.3343 0.8332 0.2933; 0.8343 0.3332 0.2933; 0.8343 0.8332 0.2933; 0.3343 0.3332 0.2933; 0.5009 0.4999 0.2560; 0.0009 0.9999 0.2560; 0.5009 0.9999 0.2560; 0.0009 0.4999 0.2560", "O": "0.1528 0.0200 0.7371; 0.5211 0.8282 0.7371; 0.3293 0.6517 0.7371; 0.6598 0.5128 0.7361; 0.3295 0.1587 0.7361; 0.0138 0.8284 0.7361; 0.1596 0.5120 0.7358; 0.8306 0.6585 0.7358; 0.0130 0.3295 0.7358; 0.6607 0.0129 0.7358; 0.8285 0.1596 0.7358; 0.5139 0.3275 0.7358; 0.3458 0.9996 0.6579; 0.5007 0.6557 0.6579; 0.1568 0.8447 0.6579; 0.6568 0.8446 0.6573; 0.0008 0.1557 0.6573; 0.3457 0.4997 0.6573; 0.5009 0.1556 0.6573; 0.6567 0.3446 0.6573; 0.8457 0.9998 0.6573; 0.1567 0.3445 0.6573; 0.0010 0.6556 0.6572; 0.8456 0.4999 0.6572; 0.1810 0.9862 0.5779; 0.3350 0.6799 0.5779; 0.4874 0.8338 0.5779; 0.3352 0.1795 0.5777; 0.9875 0.8340 0.5777; 0.6806 0.4864 0.5777; 0.4874 0.3340 0.5776; 0.6808 0.9862 0.5776; 0.8351 0.1797 0.5776; 0.9873 0.3340 0.5776; 0.1809 0.4862 0.5776; 0.8352 0.6797 0.5776; 0.3206 0.0136 0.4987; 0.1678 0.8196 0.4987; 0.5146 0.6667 0.4987; 0.3207 0.5137 0.4986; 0.6676 0.8196 0.4986; 0.0148 0.1665 0.4986; 0.1677 0.3195 0.4986; 0.8206 0.5137 0.4986; 0.0147 0.6666 0.4986; 0.8206 0.0136 0.4986; 0.6677 0.3196 0.4986; 0.5147 0.1666 0.4986; 0.0002 0.8470 0.4196; 0.5002 0.8470 0.4196; 0.6545 0.4993 0.4196; 0.1545 0.9992 0.4196; 0.3479 0.1535 0.4196; 0.0002 0.3470 0.4196; 0.3479 0.6536 0.4196; 0.1545 0.4992 0.4196; 0.8479 0.6536 0.4195; 0.5002 0.3470 0.4195; 0.6545 0.9992 0.4195; 0.8480 0.1536 0.4195; 0.6785 0.3335 0.3398; 0.1785 0.8335 0.3398; 0.9897 0.6775 0.3398; 0.4896 0.1775 0.3398; 0.1785 0.3335 0.3398; 0.4896 0.6775 0.3398; 0.8345 0.9886 0.3398; 0.3345 0.9886 0.3398; 0.9897 0.1776 0.3398; 0.6785 0.8335 0.3398; 0.8345 0.4886 0.3398; 0.3345 0.4886 0.3398; 0.8216 0.1744 0.2612; 0.3215 0.6744 0.2612; 0.3216 0.1744 0.2612; 0.6754 0.0047 0.2612; 0.8216 0.6744 0.2612; 0.1754 0.0047 0.2612; 0.6754 0.5047 0.2612; 0.1754 0.5047 0.2612; 0.5058 0.3205 0.2612; 0.5058 0.8205 0.2612; 0.0058 0.8205 0.2612; 0.0058 0.3205 0.2612"}}, "run_times": ["a crystal's r²SCAN+rVV10 relaxation in VASP, with steps from PET-MAD (10 atoms): 409 s on 8 vCPUs (AMD EPYC).", "a search of the faces with the learned potential PET-MAD, 4 runs (35 to 140 atoms): 100 to 651 s each on 16 vCPUs (AMD EPYC, Intel Xeon).", "a film's r²SCAN+rVV10 relaxation in VASP, with steps from PET-MAD (35 atoms): 553 s on 16 vCPUs (Intel Xeon).", "a film's r²SCAN+rVV10 relaxation in VASP, with steps from PET-MAD, 5 runs (140 atoms): 1,605 to 2,668 s each on 32 vCPUs (Intel Xeon).", "a search of the dopants' sites with the learned potential PET-MAD, 6 runs (140 atoms): 146 to 237 s each on 32 vCPUs (AMD EPYC, Intel Xeon).", "a search of the dopants' sites with the learned potential PET-MAD, 3 runs (140 atoms): 61 to 84 s each on 8 vCPUs (AMD EPYC).", "a film's single points in VASP, in r²SCAN+rVV10, r²SCAN, PBEsol and the LDA, with Bader's charges by critic2, 4 runs (140 atoms): 1,893 to 2,303 s each on 32 vCPUs (Intel Xeon).", "a film's one-shot HSE06 single point in VASP, after one in r²SCAN+rVV10, 4 runs (140 atoms): 2,327 to 4,414 s each on 32 vCPUs (AMD EPYC, Intel Xeon).", "a crystal's single points in VASP, in r²SCAN+rVV10, r²SCAN, PBEsol and the LDA, with Bader's charges by critic2, 2 runs (10 to 40 atoms): 315 to 531 s each on 16 vCPUs (AMD EPYC).", "a crystal's one-shot HSE06 single point in VASP, after one in r²SCAN+rVV10 (40 atoms): 470 s on 32 vCPUs (AMD EPYC).", "a crystal's r²SCAN+rVV10 relaxation in VASP, with steps from PET-MAD (10 atoms): 226 s on 16 vCPUs (AMD EPYC).", "a crystal's one-shot HSE06 single point in VASP, after one in r²SCAN+rVV10, 2 runs (10 atoms): 181 to 212 s each on 8 vCPUs (AMD EPYC).", "a crystal's single points in VASP, in r²SCAN+rVV10, r²SCAN, PBEsol and the LDA, with Bader's charges by critic2 (10 atoms): 185 s on 8 vCPUs (AMD EPYC)."]}